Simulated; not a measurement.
{"formula": "V4CrAl", "space_group": "C2/m", "property": "magnetocrystalline anisotropy and orbital moments", "method": {"name": "r²SCAN with spin–orbit coupling, in the projected form, by second variation, summed by tetrahedra, without the spins' canting", "program": "dft", "known_error": "On 20 ferromagnetic metals in our tests, given their measured structures and orders, it had the measured easy direction for 16 and the anisotropy constant within a factor of two for 10, but another order can reverse its sign. r²SCAN has no unique form for spins that can tilt. On 60 random magnets with small cells, in the DFT code but with smearing, older PAW data and coarser k-meshes, the spin–orbit part in its multicollinear form, which we trust less, differed from the projected form's by a median of 21%, and had the other sign for 6."}, "notes": ["The anisotropy is for 0 K, and includes the dipolar energy. We haven't tested the orbital moments against measurements.", "The remaining notes are on the crystal's structure and ground state.", "r²SCAN puts the magnetic metals Cr, Fe and Co too low in energy beside many of their compounds, so one that has been made can seem unstable, most of all where that element is among its competing phases.", "r²SCAN can give a metal moments that are too large, or that the real one lacks, and can choose the wrong order."], "structure": {"cell": {"a": 8.978, "b": 4.234, "c": 5.231, "beta": 124.66}, "sites": [["V", "4i", 0.3244, 0, 0.1521], ["V", "4i", 0.3424, 0, 0.6593], ["Cr", "2a", 0, 0, 0], ["Al", "2c", 0, 0, 0.5]], "relaxed_in": "r²SCAN", "starting_structure": "a calculated one from the Alexandria database"}, "values": {"anisotropy_constant_MJ_per_m3": 0.15, "anisotropy_energy_meV_per_magnetic_atom": 0.016, "easy_axis": "[0.13 0 1]", "hard_axis": "[302]", "direction_is_clear_of_the_k_point_error": true, "orbital_moments_μB": {"spins along [0.13 0 1]": {"V1": -0.015, "V2": -0.014, "Cr": -0.011}, "spins along b": {"V1": -0.013, "V2": -0.012, "Cr": -0.011}}}, "ground_state": {"method": "r²SCAN", "program": "dft", "energy_above_hull_meV_per_atom": 107, "magnetic_order": "antiferromagnetic"}, "notes_on_the_results": {"notes": ["In the calculated order, spins are parallel out to 2.53 Å, and opposed in all of the Cr–V1 pairs at 2.55 Å and in half of the V1–V2 pairs at 2.56 Å. An element's sites are numbered as they come in the structure. The real crystal's pattern can be another.", "Spin–orbit coupling is added to the collinear state by second variation. In r²SCAN the spin moments within atomic spheres are V1 ±1.15, V2 ±0.80, Cr ±2.06 μB. The magnetic atoms are taken to be those of V1, V2 and Cr.", "The easiest direction is [0.13 0 1]. Spins along b cost 0.0157 meV per magnetic atom more, and along [302], the hardest, 0.0265. The barrier between the first two is K = 0.154 MJ/m³, to within about 0.002 from the k-points and how they are summed.", "In meV per magnetic atom, the energy along b less that along [0.13 0 1] is made of +0.0111 from spin–orbit coupling in second variation with smearing, −0.0002 from removing the smearing and +0.0049 from the dipolar fields between the atoms (without a sample's shape). Half the change in each element's spin–orbit energy is V +0.0070, Cr +0.0039, Al +0.0001. That splits what two elements cause together equally between them, and would add up to the first part if second order were exact.", "Orbital moments are means over a site's atoms, projected on orthogonalised (Löwdin) atomic orbitals, in second variation, and positive where parallel to the atom's spin.", "The dipolar part is summed over the spin density of the run without spin–orbit coupling. It leaves out each atom's field on itself, taking an atom to be all the points that lie nearest to it.", "In its projected form, r²SCAN sees the spin density only along the direction that is being tested, so a tilt of the spins away from that direction has no exchange field. Symmetry lets the spins cant when they lie along some of these directions. The projected form leaves out the energy of that canting, which can exceed the whole anisotropy, and reverse its sign.", "The finest k-mesh has 2,304 points. The directions' energies are summed on it by tetrahedra, which have no smearing but converge more slowly with the k-mesh. The density, the spin and orbital moments and the elements' shares have a Gaussian smearing of 0.1 eV. The PAW data and the cutoff, of 528 eV, are the defaults of the DFT code."]}, "run_times": {"this_property": ["r²SCAN single point (12 atoms, 288 k-points, spin-polarised): 17 s on 8 vCPUs (Intel Xeon).", "NumPy and SciPy, dipolar sum over the spin density: 3 s on 8 vCPUs (Intel Xeon).", "r²SCAN single point with force-theorem magnetic anisotropy, continued from the converged state (12 atoms, 288 k-points, 2,304-point k-mesh for the non-self-consistent bands, spin-polarised): 4.6 min on 8 vCPUs (Intel Xeon).", "Together these used 39 vCPU-minutes."]}}